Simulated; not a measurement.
{"formula": "TiRuIrGa", "space_group": "F-43m", "property": "effective masses", "method": {"name": "r²SCAN without spin–orbit coupling or phonons, as the bare bands' conductivity masses, averaged over each edge's carriers at 300 K", "program": "The DFT code and BoltzTraP2 26.3.1", "known_error": "Our tests don't cover masses that fail their checks, or that are from a gap under 0.1 eV."}, "notes": ["Carrier masses, by BoltzTraP2 on the DFT code's bands in r²SCAN without spin–orbit coupling, whose gap is 0.06 eV. They are averaged over the carriers in all of a band edge's valleys at 300 K, with one relaxation time. Below, k is in the reciprocal axes of the conventional cell. The figures in these notes are only a guide, and aren't given as values.", "The remaining notes are on the crystal's structure and ground state.", "The ground state's two gaps alone don't show whether spin–orbit coupling has inverted the bands.", "In an intermetallic compound, boride, carbide or silicide of a transition metal, the gap in r²SCAN can be too wide as well as too narrow."], "caution": "Some of these results are doubtful; see the notes after them.", "structure": {"cell": {"a": 6.073}, "sites": [["Ti", "4a", 0, 0, 0], ["Ru", "4c", 0.25, 0.25, 0.25], ["Ir", "4d", 0.75, 0.75, 0.75], ["Ga", "4b", 0.5, 0.5, 0.5]], "relaxed_in": "r²SCAN", "starting_structure": "a calculated one from the Open Quantum Materials Database"}, "values": {"electron_mass_mₑ": null, "hole_mass_mₑ": null}, "ground_state": {"method": "r²SCAN", "program": "dft", "energy_above_hull_meV_per_atom": 0, "magnetic_order": "none"}, "notes_on_the_results": {"notes": ["Electrons, whose edge lies at a point near k = (0.87, 0, 0): 0.59 mₑ in all directions. Their density-of-states mass, with all bands and valleys, is 3.43 mₑ. At the edge's own wavevector, the next band lies 0.24 eV higher. Among the states within 0.1 eV of the edge, that vertical distance falls to zero.", "Holes, whose edge lies at Γ: 0.17 mₑ in all directions. Their density-of-states mass, with all bands and valleys, is 0.43 mₑ. Three bands meet at the edge.", "With a gap under 0.1 eV the masses are unsure, since a slight error in the levels could close it, or change a light mass greatly."]}, "run_times": {"this_property": ["r²SCAN single point with band energies, 7 runs (4 atoms, 9×9×9 k-mesh): from 6 s (bands at 2 k-points) to 12 s (bands at 320 k-points) on 4 vCPUs (AMD EPYC), summing to 63 s.", "BoltzTraP2, band interpolation and Boltzmann transport (4 atoms, 5 bands, 635 irreducible k-points): 40 s on 4 vCPUs (AMD EPYC).", "Together these used 6.9 vCPU-minutes."]}}